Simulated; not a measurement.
{"title": "GeH₄(g) → GeH₃* + H*, at neighbouring atoms of two dimers in one row (bare Ge and bare Sn) on Ge(001)-2×1", "sort": "dissociative adsorption", "process": "epitaxy on Ge from the vapour, or its doping, pretreatment or contamination", "equation": "GeH₄(g) → GeH₃* + H*", "surface": "Ge(001)-2×1: rows of dimers, eight to a cell. It is clean. The site is neighbouring atoms of two dimers in one row (Ge and Sn), which are bare. In the equation, * marks a group on the surface.", "molecules": ["germane"], "series": [{"series": "dissociative adsorption, as the site's atoms change (reaction: GeH₄(g) → GeH₃* + H*; crystal: Ge; face: (001)-2×1; cover of the other sites: none; site: neighbouring atoms of two dimers in one row)", "what_changes": "the site's atoms", "here": "at neighbouring atoms of two dimers in one row (bare Ge and bare Sn)"}, {"series": "dissociative adsorption, as the reaction changes (crystal: Ge; face: (001)-2×1; cover of the other sites: none; at neighbouring atoms of two dimers in one row (bare Ge and bare Sn))", "what_changes": "the reaction", "here": "GeH₄(g) → GeH₃* + H*"}, {"series": "dissociative adsorption, as the site changes (reaction: GeH₄(g) → GeH₃* + H*; crystal: Ge; face: (001)-2×1; cover of the other sites: none; site's atoms: Ge and Sn)", "what_changes": "the site", "here": "at neighbouring atoms of two dimers in one row (bare Ge and bare Sn)"}], "method": {"slab": "The slab has 7 atomic layers, and was built at the bulk's r²SCAN+rVV10 lattice constants. Its lowest two layers are held, as is the underside's ending of H. The top's reconstruction and cover were chosen, and weren't tested against others. For this record DFT relaxed all but the 64 held atoms of the slab's 144 (SnGe₁₁₁H₃₂), in a periodic cell of 16.00 by 16.00 Å at 90° (2.56 nm²) that is 25 Å high.", "dft": "Plane-wave PAW DFT in our DFT code, with a cutoff of 510 eV (around which the plane waves fade out), the single k-point (0.25, 0.25), Gaussian smearing of 0.02 eV and a dipole correction. Each gas is one molecule in a box, at the same cutoff. Structures were converged on r²SCAN+rVV10's own forces, to 0.03 eV/Å unless a doubt says otherwise, by our optimiser, in which a learned potential only chooses the next point. Each energy is then a single point with a search for lower electronic states, magnetic ones included. The values in HSE06-D3(BJ), rev-vdW-DF2 and RPBE are such single points on r²SCAN+rVV10's structures, and not those methods' own minima or saddles. RPBE has no dispersion term, so can put a state that dispersion binds, as it does a large adsorbed molecule, far too high.", "search": "Paths were searched with the potential PET-MAD (PET-MAD-S 1.6, learned from r²SCAN without spin), with D3(BJ) added. From 2 choices of reacting atoms it relaxed 110 poses with the bonds half made, tried to climb from 18 of them to saddles, and drove the bonds from 10 other starts, and found 11 paths, repeats included. The choices were of these sorts: GeH₃ goes to the Ge atom and H to the Sn atom; GeH₃ goes to the Sn atom and H to the Ge atom. 4 of the lowest paths were then tried in DFT. The record gives one that runs downhill from the gas if there is one, and otherwise the lowest, preferring those without side reactions. Each saddle has a negative curvature in DFT, and was followed down on both sides. A lower path, or another reaction altogether, may exist. Any barrier between the gas and the path's start wasn't searched for in DFT.", "zero_point_terms": "They are harmonic, from the vibrations of 12 atoms at and around the reacting bonds, with all the others held. Each is for r²SCAN+rVV10's own states, and needn't suit a method whose value is between others.", "warnings": "The optimiser's points go through the program's interface for dynamics, which can warn of a trajectory's energy whenever the search jumps to an unrelated structure. A real change of electronic state at a given structure shows against its single point, and is then listed as a doubt."}, "known_errors": ["This sort of step missed our check against measurements. Against 3 measured activation energies of hydrides' and HCl's sticking on Si(001) and Ge(001), with zero-point terms added and the lowest of our mechanisms for each, r²SCAN+rVV10 was off by 0.33 eV on average (98% of their mean size), and too low in each. On the same structures the error was 0.26 eV (77%) in HSE06-D3(BJ), 0.21 eV (62%) in rev-vdW-DF2, 0.19 eV (57%) in RPBE. An apparent activation energy of sticking is only a rough measure of the saddle's energy from the gas.", "In 94 random steps of this kind, a second search with two to four times the tries found a path more than 0.1 eV lower, or one with no barrier, in 6, where barriers averaged 1.0 eV. Six slower ones hadn't ended, and neither search can find a mechanism that wasn't among its routes.", "On our structures, mostly of non-metals, VASP's single points repeated 133 of r²SCAN+rVV10's barriers to 0.008 eV on average (1% of their mean size), and 159 reaction energies to 0.012 eV (1%). A finer k-mesh moved such values by under 0.01 eV on average (under 1%), and by 0.17 eV at most.", "Energies are electronic ones, extrapolated to no smearing, with no zero-point, thermal or entropy terms and no spin–orbit coupling. They hold for this slab and coverage, and the slab's size wasn't varied for this case."], "reacting_bonds": {"site_and_mechanism": "GeH₃ goes to the Sn atom and H to the Ge atom", "bonds_to_form": ["Ge145–Sn15", "H146–Ge11"], "bonds_to_break": ["Ge145–H146"]}, "outcome": "One saddle was found on the path.", "values": [{"quantity": "barrier", "definition": "The energy of the saddle less that of the path's start.", "eV": {"r²SCAN+rVV10": 0.71, "HSE06-D3(BJ)": 0.84, "rev-vdW-DF2": 0.69, "RPBE": 0.58}, "agreement": "The slab's 3 methods with dispersion span 0.15 eV, or 21% of r²SCAN+rVV10's value.", "zero_point_term_to_add_eV": {"r²SCAN+rVV10": -0.06}}, {"quantity": "saddle's energy from the gas", "definition": "The energy of the saddle less that of the reactants apart. It's negative where the saddle lies below the gas's level.", "eV": {"r²SCAN+rVV10": 0.32, "HSE06-D3(BJ)": 0.34, "rev-vdW-DF2": 0.39, "RPBE": 0.78}, "agreement": "The slab's 3 methods with dispersion agree on the sign, and span 0.07 eV, or 22% of r²SCAN+rVV10's value. RPBE, without dispersion, has the same sign as r²SCAN+rVV10.", "zero_point_term_to_add_eV": {"r²SCAN+rVV10": -0.04}}, {"quantity": "reverse barrier", "definition": "The energy of the saddle less that of the path's end.", "eV": {"r²SCAN+rVV10": 1.46, "HSE06-D3(BJ)": 1.52, "rev-vdW-DF2": 1.21, "RPBE": 1.28}, "agreement": "The slab's 3 methods with dispersion span 0.31 eV, or 21% of r²SCAN+rVV10's value.", "zero_point_term_to_add_eV": {"r²SCAN+rVV10": -0.07}}, {"quantity": "largest rise", "definition": "Each method's own largest rise from one state to a later one, between the reactants and the products, among the states that it calculated. In r²SCAN+rVV10 it's from the path's start to the saddle.", "eV": {"r²SCAN+rVV10": 0.71, "HSE06-D3(BJ)": 0.84, "rev-vdW-DF2": 0.69, "RPBE": 0.78}, "agreement": "The slab's 3 methods with dispersion span 0.15 eV, or 21% of r²SCAN+rVV10's value.", "zero_point_term_to_add_eV": {"r²SCAN+rVV10": -0.06}}, {"quantity": "adsorption energy", "definition": "The energy of the path's start less that of the reactants apart. It's negative where the gas binds, before it reacts. Only places near the reacting sites were searched.", "eV": {"r²SCAN+rVV10": -0.39, "HSE06-D3(BJ)": -0.5, "rev-vdW-DF2": -0.3, "RPBE": 0.2}, "agreement": "The slab's 3 methods with dispersion agree on the sign, and span 0.20 eV, or 51% of r²SCAN+rVV10's value. RPBE, without dispersion, has the opposite sign to r²SCAN+rVV10.", "zero_point_term_to_add_eV": {"r²SCAN+rVV10": 0.02}}, {"quantity": "reaction energy", "definition": "The energy of the path's end less that of the reactants apart. It's negative where the step releases energy. The product is the minimum in which this path ends, and may not be the lowest.", "eV": {"r²SCAN+rVV10": -1.14, "HSE06-D3(BJ)": -1.17, "rev-vdW-DF2": -0.82, "RPBE": -0.5}, "agreement": "The slab's 3 methods with dispersion agree on the sign, and span 0.35 eV, or 31% of r²SCAN+rVV10's value. RPBE, without dispersion, has the same sign as r²SCAN+rVV10.", "zero_point_term_to_add_eV": {"r²SCAN+rVV10": 0.03}}], "rate_constants": {"about": "log₁₀ of rates in s⁻¹ over one saddle at one site, by harmonic transition-state theory. Each takes its method's energies, and r²SCAN+rVV10's quantum vibrations of the atoms that the zero-point terms cover, with those under 50 cm⁻¹ raised to that. The spread is that of the methods with dispersion. It isn't the whole error, since tunnelling, other paths, anharmonic motion and the other atoms' entropy are left out. None is given where a barrier is too low for the theory, or from a molecule that the method binds by under 3kT. They haven't been checked against measurements, and aren't rates of growth or etching.", "tables": [{"of": "From the gas over the saddle. It's for a free site and an ideal gas at 1 Torr, and holds while adsorbed molecules mostly desorb again. None is given where they would mostly fill the site.", "rates": [{"celsius": 300, "log10_per_second": {"r²SCAN+rVV10": -0.2, "HSE06-D3(BJ)": -0.4, "rev-vdW-DF2": -0.9, "RPBE": -4.2}, "spread_in_decades": 0.7}, {"celsius": 400, "log10_per_second": {"r²SCAN+rVV10": 0.3, "HSE06-D3(BJ)": 0.1, "rev-vdW-DF2": -0.3, "RPBE": -3.2}, "spread_in_decades": 0.6}, {"celsius": 500, "log10_per_second": {"r²SCAN+rVV10": 0.6, "HSE06-D3(BJ)": 0.5, "rev-vdW-DF2": 0.1, "RPBE": -2.4}, "spread_in_decades": 0.5}]}, {"of": "From the path's start over the saddle. The molecule can desorb instead, so this doesn't rank gases by how readily they react.", "rates": [{"celsius": 300, "log10_per_second": {"r²SCAN+rVV10": 6.2, "HSE06-D3(BJ)": 5.1, "rev-vdW-DF2": 6.4, "RPBE": null}, "spread_in_decades": 1.3}, {"celsius": 400, "log10_per_second": {"r²SCAN+rVV10": 7.1, "HSE06-D3(BJ)": 6.1, "rev-vdW-DF2": 7.2, "RPBE": null}, "spread_in_decades": 1.1}, {"celsius": 500, "log10_per_second": {"r²SCAN+rVV10": 7.8, "HSE06-D3(BJ)": 6.9, "rev-vdW-DF2": 7.9, "RPBE": null}, "spread_in_decades": 1.0}]}, {"of": "Backwards from the path's end over the saddle.", "rates": [{"celsius": 300, "log10_per_second": {"r²SCAN+rVV10": 0.2, "HSE06-D3(BJ)": -0.3, "rev-vdW-DF2": 2.4, "RPBE": 1.8}, "spread_in_decades": 2.7}, {"celsius": 400, "log10_per_second": {"r²SCAN+rVV10": 2.0, "HSE06-D3(BJ)": 1.6, "rev-vdW-DF2": 3.9, "RPBE": 3.4}, "spread_in_decades": 2.3}, {"celsius": 500, "log10_per_second": {"r²SCAN+rVV10": 3.4, "HSE06-D3(BJ)": 3.0, "rev-vdW-DF2": 5.0, "RPBE": 4.6}, "spread_in_decades": 2.0}]}]}, "states": {"about": "All of these are r²SCAN+rVV10's, unless a key names another method. An atom's number is its place in the cell, and a bonded neighbour is any atom within about 1.3 times the sum of the covalent radii, which at a saddle can be a mere contact. Energies count from the surface before the step, with any arriving gas far away. An imaginary wavenumber is from DFT's curvature along a direction that the optimiser's model gave, so its size is a lower limit. Stiff vibrations are the harmonic ones above 1300 cm⁻¹, of the atoms around the reacting bonds alone. Bader's charges are left out where their basins were doubtful, and on a slab with covalent bonds between like atoms, where their signs can mislead. Löwdin's are on another scale, and are too positive by the electrons that their orbitals miss, as their mean shows. A slab's gap and edges are those of the whole thin slab at its k-points, surface states and underside included, so they aren't the material's own. Those points omit Γ, so they can overstate even the slab's gap, and serve only to compare states. Where a molecule has no bound empty level, its LUMO is a state of its box. The dipole is the whole cell's, and is positive where its positive end is on top.", "in_order": [{"state": "the surface before the step", "is": "a minimum", "bonded_neighbours_Å": {"Ge11": "Ge23 2.43, Ge27 2.43, Ge12 2.53", "Sn15": "Ge31 2.72, Ge27 2.72, Ge16 2.75"}, "loewdin_charges_e": {"Ge11": 0.2, "Sn15": 0.09, "mean of all atoms": 0.03}, "gap_eV": {"r²SCAN+rVV10": 0.73, "HSE06-D3(BJ)": 1.08}, "band_edges_from_the_vacuum_eV": {"r²SCAN+rVV10": {"highest_filled": -5.12, "lowest_empty": -4.38}, "HSE06-D3(BJ)": {"highest_filled": -5.21, "lowest_empty": -4.13}}, "dipole_e_Å": -0.07}, {"state": "the arriving gas", "is": "a molecule of GeH₄", "lengths_Å": {"Ge145–H146": 1.52}, "stiff_vibrations_per_cm": [2165, 2175, 2176, 2176], "bonded_neighbours_Å": {"Ge145": "H146 1.52, H149 1.52, H148 1.52, H147 1.52", "H146": "Ge145 1.52"}, "loewdin_charges_e": {"Ge145": 0.39, "H146": -0.04, "mean of all atoms": 0.04}, "homo_lumo_gap_eV": {"r²SCAN+rVV10": 8.5, "HSE06-D3(BJ)": 8.66}}, {"state": "the path's start", "is": "a minimum", "energy_eV": -0.39, "lengths_Å": {"Ge145–Sn15": 4.55, "H146–Ge11": 1.97, "Ge145–H146": 1.58}, "stiff_vibrations_per_cm": [1782, 2159, 2188, 2198], "bonded_neighbours_Å": {"Ge11": "H146 1.97, Ge23 2.45, Ge27 2.45, Ge12 2.57", "Sn15": "Ge27 2.71, Ge31 2.72, Ge16 2.74", "Ge145": "H149 1.52, H148 1.52, H147 1.52, H146 1.58", "H146": "Ge145 1.58, Ge11 1.97"}, "loewdin_charges_e": {"Ge11": 0.18, "Sn15": 0.06, "Ge145": 0.47, "H146": -0.05, "mean of all atoms": 0.03}, "gap_eV": {"r²SCAN+rVV10": 0.74, "HSE06-D3(BJ)": 1.09}, "dipole_e_Å": 0.16}, {"state": "the saddle", "is": "a saddle", "energy_eV": 0.32, "lengths_Å": {"Ge145–Sn15": 3.1, "H146–Ge11": 1.74, "Ge145–H146": 1.83}, "angles_deg": {"H146–Ge145–Sn15": 72, "Ge145–H146–Ge11": 170}, "imaginary_wavenumber_per_cm": 326, "stiff_vibrations_per_cm": [2086, 2093, 2133], "bonded_neighbours_Å": {"Ge11": "H146 1.74, Ge27 2.42, Ge23 2.48, Ge12 2.59", "Sn15": "Ge27 2.62, Ge31 2.71, Ge16 2.71, Ge145 3.10", "Ge145": "H148 1.53, H147 1.53, H149 1.53, H146 1.83, Sn15 3.10", "H146": "Ge11 1.74, Ge145 1.83"}, "loewdin_charges_e": {"Ge11": 0.11, "Sn15": 0.14, "Ge145": 0.34, "H146": -0.07, "mean of all atoms": 0.03}, "gap_eV": {"r²SCAN+rVV10": 0.75, "HSE06-D3(BJ)": 1.1}, "dipole_e_Å": 0.01}, {"state": "the path's end", "is": "a minimum", "energy_eV": -1.14, "lengths_Å": {"Ge145–Sn15": 2.61, "H146–Ge11": 1.55, "Ge145–H146": 4.21}, "stiff_vibrations_per_cm": [2017, 2125, 2145, 2150], "bonded_neighbours_Å": {"Ge11": "H146 1.55, Ge27 2.44, Ge23 2.45, Ge12 2.58", "Sn15": "Ge145 2.61, Ge27 2.62, Ge31 2.62, Ge16 2.68", "Ge145": "H149 1.52, H147 1.52, H148 1.53, Sn15 2.61", "H146": "Ge11 1.55"}, "loewdin_charges_e": {"Ge11": 0.06, "Sn15": 0.25, "Ge145": 0.23, "H146": -0.03, "mean of all atoms": 0.03}, "gap_eV": {"r²SCAN+rVV10": 0.74, "HSE06-D3(BJ)": 1.08}, "dipole_e_Å": -0.02}]}, "structures": {"about": "Positions in Å of the reacting groups and the atoms that hold them, with the vacuum along +z. The slab is periodic in its plane, so two bonded atoms may be printed a cell apart. The minima and saddles are r²SCAN+rVV10's.", "the path's start": "Ge11 8.96 7.98 14.98; Ge12 11.40 8.00 15.76; Sn15 8.56 11.99 15.98; Ge16 11.11 12.00 14.97; Ge23 8.10 5.86 14.10; Ge27 8.09 10.09 14.10; Ge31 8.07 13.93 14.13; Ge145 6.83 8.03 17.39; H146 8.31 8.00 16.84; H147 6.97 8.26 18.89; H148 6.13 9.18 16.69; H149 6.23 6.68 17.06", "the saddle": "Ge11 8.88 8.09 15.18; Ge12 11.39 8.04 15.78; Sn15 8.60 11.81 15.69; Ge16 11.20 11.97 14.93; Ge23 8.09 5.94 14.22; Ge27 8.11 9.98 13.88; Ge31 8.03 13.98 14.17; Ge145 7.52 9.93 17.90; H146 8.30 8.90 16.61; H147 7.81 11.08 18.86; H148 6.09 10.01 17.36; H149 7.68 8.67 18.76", "the path's end": "Ge11 8.81 7.94 15.37; Ge12 11.35 7.98 15.79; Sn15 8.67 12.00 15.50; Ge16 11.29 11.99 14.93; Ge23 8.12 5.94 14.14; Ge27 8.06 9.87 14.08; Ge31 8.04 14.09 14.05; Ge145 7.98 12.00 18.01; H146 8.09 7.99 16.74; H147 8.36 13.33 18.67; H148 6.47 11.82 18.10; H149 8.68 10.86 18.74"}, "run_times": ["relaxations with the learned potential PET-MAD and D3(BJ) (144 atoms): 47 s on 8 vCPUs (AMD EPYC).", "r²SCAN+rVV10 relaxation in our DFT code, with the learned potential PET-MAD choosing the steps, 8 runs (144 to 151 atoms): 139 to 545 s each on 16 vCPUs (AMD EPYC, Intel Xeon).", "r²SCAN+rVV10 single point in our DFT code, with a search for lower electronic states, 10 runs (144 to 149 atoms): 282 to 673 s each on 16 vCPUs (AMD EPYC, Intel Xeon).", "search for the step's paths with the learned potential PET-MAD and D3(BJ) (149 atoms): 5,391 s on 16 vCPUs (AMD EPYC).", "r²SCAN+rVV10 relaxation of a molecule in our DFT code, with the learned potential PET-MAD choosing the steps (5 atoms): 18 s on 8 vCPUs (AMD EPYC).", "r²SCAN+rVV10 single point of a molecule in our DFT code, with a search for lower electronic states (5 atoms): 19 s on 8 vCPUs (AMD EPYC).", "r²SCAN+rVV10 search for saddles and their ends in our DFT code, with the learned potential PET-MAD choosing the steps (149 atoms): 4,080 s on 16 vCPUs (AMD EPYC).", "rev-vdW-DF2 single point of a molecule in our DFT code, with a search for lower electronic states (5 atoms): 11 s on 8 vCPUs (AMD EPYC).", "RPBE single point of a molecule in our DFT code, with a search for lower electronic states (5 atoms): 6 s on 8 vCPUs (AMD EPYC).", "HSE06-D3(BJ) single point of a molecule in our DFT code, with a search for lower electronic states (5 atoms): 16 s on 8 vCPUs (AMD EPYC).", "rev-vdW-DF2 single point in our DFT code, with a search for lower electronic states (144 atoms): 206 s on 16 vCPUs (AMD EPYC).", "RPBE single point in our DFT code, with a search for lower electronic states (144 atoms): 198 s on 16 vCPUs (AMD EPYC).", "HSE06-D3(BJ) single point in our DFT code, with a search for lower electronic states (144 atoms): 35 s on one H200.", "rev-vdW-DF2 single points on 3 structures in our DFT code, with a search for lower electronic states (149 atoms): 537 s on 16 vCPUs (AMD EPYC).", "RPBE single points on 3 structures in our DFT code, with a search for lower electronic states (149 atoms): 607 s on 16 vCPUs (AMD EPYC).", "HSE06-D3(BJ) single points on 3 structures in our DFT code, with a search for lower electronic states (149 atoms): 100 s on one H200.", "r²SCAN+rVV10 force constants by finite differences in our DFT code, 4 runs (144 to 149 atoms): 1,896 to 3,488 s each on 16 vCPUs (AMD EPYC, Intel Xeon).", "r²SCAN+rVV10 force constants by finite differences in our DFT code (5 atoms): 53 s on 8 vCPUs (AMD EPYC)."]}